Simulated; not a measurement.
{"formula": "Y3GeC", "space_group": "Cmcm", "property": "relaxed structure and formation energy", "method": {"name": "r²SCAN", "program": "dft", "known_error": "On alloys and other crystals with few anions or none in our tests, it missed measured formation enthalpies by 0.05 eV per atom and volumes by 1.5% on average. Its competing phases and elements may have used any of our builds. Put on one zero, their energies agreed within 0.13 meV per atom in nine of ten, but about one magnetic run in fifty ended in another state."}, "notes": ["A learned potential took the relaxation's first steps, and DFT finished it. No distortion of lower symmetry was looked for, except any that an order of spins or orbitals brings, so the crystal may be unstable against one.", "The hull is built from a list of measured and predicted phases of these elements, in the same method. Most of those were relaxed by a learned potential and then loosely by DFT, which in a few left the potential's cell as it was.", "In our tests the cohesive energies of 22 transition metals missed by 0.4 eV per atom on average, and a compound carries its elements' errors in proportion.", "The states at the Fermi level are averaged over about 0.1 eV.", "A label such as Y1 counts that element's sites, in the structure's order.", "The formation energy is relative to hcp Y (ferromagnetic in r²SCAN, unlike the real metal; the moments lower that metal by about 40 meV per Y atom), diamond Ge and graphite.", "r²SCAN can give a metal moments that are too large, or that the real one lacks, and can choose the wrong order."], "caution": "Some of these results are doubtful; see the notes after them.", "structure": {"cell": {"a": 3.735, "b": 12.46, "c": 9.543}, "sites": [["Y", "4c", 0, 0.0596, 0.25], ["Y", "8f", 0, 0.3727, 0.0534], ["Ge", "4c", 0, 0.7471, 0.25], ["C", "4a", 0, 0, 0]], "relaxed_in": "r²SCAN", "before_relaxation": {"source": "a calculated one from the Alexandria database", "space_group": "Cmcm", "cell": {"a": 3.745, "b": 12.458, "c": 9.579}, "sites": [["Y", "4c", 0, 0.0593, 0.25], ["Y", "8f", 0, 0.3724, 0.0529], ["Ge", "4c", 0, 0.7483, 0.25], ["C", "4a", 0, 0, 0]]}}, "values": {"formation_energy_eV_per_atom": -0.701, "energy_above_hull_meV_per_atom": 12, "cohesive_energy_eV_per_atom": 5.47, "band_gap_eV": 0.0, "states_at_fermi_level_per_eV_per_atom": 0.38, "unenhanced_sommerfeld_coefficient_mJ_per_K2_per_mol_of_atoms": 0.89, "density_g_per_cm3": 5.26, "volume_Å3_per_atom": 22.2, "magnetic_order": "ferromagnetic", "kind_of_order_is_decided_in_this_method": false, "net_moment_μB_per_formula_unit": 1.23, "dimensions_of_bonding": 3, "is_polar": false, "nearest_neighbours_Å": {"Y–C": 2.5, "Y–Ge": 2.99}, "neighbours": {"Y1": "2 C at 2.50 Å (145° apart), 2 Ge at 2.99 Å and 8 Y (4 at 3.53 and 4 at 3.55 Å)", "Y2": "2 C at 2.50 Å (97° apart), 3 Ge (2 at 3.07 and 1 at 3.26 Å) and 5 Y (1 at 3.33, 2 at 3.53 and 2 at 3.55 Å)", "Ge": "8 Y (2 at 2.99, 4 at 3.07 and 2 at 3.26 Å) [1 more Y at 3.89 Å]", "C": "6 Y at 2.50 Å [CY₆ octahedron, angles 83 to 97°]"}, "shortest_distances_of_other_pairs_Å": {"Ge–Ge": 3.73}, "lowest_mixture_of_other_formulas": [{"formula": "Y15Ge9C", "space_group": "P6_3mc", "share_of_atoms": 0.556, "formation_energy_eV_per_atom": -0.936, "structure_is_by_analogy": true}, {"formula": "Y2C", "space_group": "R-3m", "share_of_atoms": 0.32, "formation_energy_eV_per_atom": -0.418, "structure_is_from": "the Materials Project"}, {"formula": "Y3C4", "space_group": "P4/mnc", "share_of_atoms": 0.124, "formation_energy_eV_per_atom": -0.475, "structure_is_from": "the Materials Project"}], "energy_above_that_mixture_meV_per_atom": 12}, "notes_on_the_results": {"notes": ["A rougher run with slight opposed spins ended close enough in energy to parallel spins that those may not be the lowest, so the kind of order isn't decided.", "Another structure of this formula, one built by analogy with a form of Y₃HgC, in space group Pnma, lies 2 meV per atom above the crystal, which counts as a tie, and has nearly the same volume."]}, "run_times": {"relaxation_and_ground_state": ["The learned potential PET-MAD, first guess at the structure, which DFT may not use (10 atoms): 11 s on 4 vCPUs (Intel Xeon).", "r²SCAN single point, 7 runs (10 atoms): from 9 s (180 k-points, light settings) to 29 s (180 k-points, spin-polarised, light settings) on 4 vCPUs (AMD EPYC), summing to 2.1 min.", "r²SCAN single point, 5 runs (spin-polarised): from 9 s (20 atoms, 90 k-points, light settings) to 26 s (20 atoms, 96 k-points, light settings) on 16 vCPUs (AMD EPYC), summing to 83 s.", "r²SCAN relaxation, 3 runs (10 atoms, 5 steps): from 12 s (160 k-points) to 23 s (432 k-points, spin-polarised) on 16 vCPUs (AMD EPYC), summing to 50 s.", "r²SCAN single point with band energies (10 atoms, 432 k-points, bands at 187 k-points, spin-polarised): 20 s on 16 vCPUs (AMD EPYC).", "Together these used 50 vCPU-minutes."]}}